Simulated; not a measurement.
{"series": "Capture at the levels of B_Be in wurtzite BeO", "what_changes": "the charge", "about": "These values are gathered from the members' own records, and the series may have further members that aren't given here. A pair of members is compared in the methods that have both. The methods disagree on it if two put it in opposite orders, each by more than any stated margin, and it's otherwise too close to tell if one is within that margin. Signs are counted likewise. A percentage is null where the mean size is within the margin. Agreement between methods doesn't show that they're right.", "quantities": [{"quantity": "the level above the valence band, in eV", "methods_and_checks": ["DFT, in supercells of 120 to 224 sites, with the screened hybrid HSE06, r²SCAN with 1/ε∞ of exact exchange (DD-r²SCAN), the middle-range hybrid HISS and plain r²SCAN. Each has its own band edges and its own curves, along the line between the two charges' minima. A small v is a vacancy. HSE06's levels passed their lab check, missing 55 measured ones, mostly in Si, Ge and GaN, by 0.13 eV on average (10% of the gap), while HISS's and r²SCAN's failed it. HSE06's differences within a host missed by 0.14 eV, nearly their own mean size, its only three in oxides were about 0.4 eV too shallow, and no gate oxide or silicon nitride was checked."], "members": [{"member": "(+1/0)", "note": "0 is never the stable charge. Its own record has further notes.", "HSE06": 8.08, "DD-r²SCAN": 9.26, "HISS": 8.84, "r²SCAN": 7.2}, {"member": "(0/-1)", "note": "0 is never the stable charge.", "HSE06": 6.71, "DD-r²SCAN": 8.11, "HISS": 7.5, "r²SCAN": 6.05}, {"member": "(-1/-2)", "note": "-2 is never the stable charge. Its own record has further notes. In B_Be(-2), B has left its site.", "HSE06": 8.8, "DD-r²SCAN": 9.93, "HISS": 9.54, "r²SCAN": 7.94}], "agreement": {"margin": 0.03, "all methods": {"on_each_member's_sign": {"agree": 3, "disagree": 0}, "on_each_pair's_order": {"agree": 3, "disagree": 0}}, "DD-r²SCAN against HSE06": {"on_each_member's_sign": {"agree": 3, "disagree": 0}, "on_each_pair's_order": {"agree": 3, "disagree": 0}, "mean_difference": 1.24, "mean_absolute_difference_as_percent_of_the_mean_size": 15.7, "mean_absolute_difference_in_changes_between_members_as_percent_of_their_mean_size": 12.9}, "HISS against HSE06": {"on_each_member's_sign": {"agree": 3, "disagree": 0}, "on_each_pair's_order": {"agree": 3, "disagree": 0}, "mean_difference": 0.763, "mean_absolute_difference_as_percent_of_the_mean_size": 9.7, "mean_absolute_difference_in_changes_between_members_as_percent_of_their_mean_size": 2.4}, "r²SCAN against HSE06": {"on_each_member's_sign": {"agree": 3, "disagree": 0}, "on_each_pair's_order": {"agree": 3, "disagree": 0}, "mean_difference": -0.8, "mean_absolute_difference_as_percent_of_the_mean_size": 10.2, "mean_absolute_difference_in_changes_between_members_as_percent_of_their_mean_size": 10.5}}}, {"quantity": "the mean of the two charges' relaxation energies, in eV", "methods_and_checks": ["DFT, in supercells of 120 to 224 sites, with the screened hybrid HSE06, r²SCAN with 1/ε∞ of exact exchange (DD-r²SCAN), the middle-range hybrid HISS and plain r²SCAN. Each has its own band edges and its own curves, along the line between the two charges' minima. A small v is a vacancy. These missed their lab check: 20 in HSE06, mostly in GaN, were too large by 0.17 eV on average (53% of their mean), as an offset and not a factor, though changes within a host were good to 28%."], "members": [{"member": "(+1/0)", "note": "0 is never the stable charge. Its own record has further notes. HSE06's, DD-r²SCAN's, HISS's and r²SCAN's rest on an extended curve.", "HSE06": 3.66, "DD-r²SCAN": 4.01, "HISS": 3.96, "r²SCAN": 3.61}, {"member": "(0/-1)", "note": "0 is never the stable charge.", "HSE06": 2.5, "DD-r²SCAN": 2.66, "HISS": 2.67, "r²SCAN": 2.48}, {"member": "(-1/-2)", "note": "-2 is never the stable charge. Its own record has further notes. In B_Be(-2), B has left its site. HSE06's, DD-r²SCAN's, HISS's and r²SCAN's rest on an extended curve.", "HSE06": 3.26, "DD-r²SCAN": 3.56, "HISS": 3.54, "r²SCAN": 3.17}], "agreement": {"margin": 0.03, "all methods": {"on_each_member's_sign": {"agree": 3, "disagree": 0}, "on_each_pair's_order": {"agree": 3, "disagree": 0}}, "DD-r²SCAN against HSE06": {"on_each_member's_sign": {"agree": 3, "disagree": 0}, "on_each_pair's_order": {"agree": 3, "disagree": 0}, "mean_absolute_difference_as_percent_of_the_mean_size": 8.6, "mean_absolute_difference_in_changes_between_members_as_percent_of_their_mean_size": 16.4}, "HISS against HSE06": {"on_each_member's_sign": {"agree": 3, "disagree": 0}, "on_each_pair's_order": {"agree": 3, "disagree": 0}, "mean_difference": 0.25, "mean_absolute_difference_as_percent_of_the_mean_size": 8.0, "mean_absolute_difference_in_changes_between_members_as_percent_of_their_mean_size": 11.2}, "r²SCAN against HSE06": {"on_each_member's_sign": {"agree": 3, "disagree": 0}, "on_each_pair's_order": {"agree": 3, "disagree": 0}, "mean_difference": -0.0533, "mean_absolute_difference_as_percent_of_the_mean_size": 1.7, "mean_absolute_difference_in_changes_between_members_as_percent_of_their_mean_size": 6.0}}}, {"quantity": "the classical barrier to capturing an electron, in eV, where the level is in the gap and the curves give one under 2.5", "methods_and_checks": ["DFT, in supercells of 120 to 224 sites, with the screened hybrid HSE06, r²SCAN with 1/ε∞ of exact exchange (DD-r²SCAN), the middle-range hybrid HISS and plain r²SCAN. Each has its own band edges and its own curves, along the line between the two charges' minima. A small v is a vacancy. These missed their lab check: half of 16 in HSE06 were 0.12 to 2.3 eV where the measured activation energy is under 0.09, so a high one doesn't show that the real capture is slow."], "members": [{"member": "(+1/0)", "note": "0 is never the stable charge. Its own record has further notes. HSE06's, DD-r²SCAN's, HISS's and r²SCAN's rest on an extended curve."}, {"member": "(0/-1)", "note": "0 is never the stable charge.", "HSE06": 0.02, "HISS": 0.06, "r²SCAN": 0.0}, {"member": "(-1/-2)", "note": "-2 is never the stable charge. Its own record has further notes. In B_Be(-2), B has left its site."}]}, {"quantity": "the classical barrier to capturing a hole, in eV, where the level is in the gap and the curves give one under 2.5", "methods_and_checks": ["DFT, in supercells of 120 to 224 sites, with the screened hybrid HSE06, r²SCAN with 1/ε∞ of exact exchange (DD-r²SCAN), the middle-range hybrid HISS and plain r²SCAN. Each has its own band edges and its own curves, along the line between the two charges' minima. A small v is a vacancy. These missed their lab check: half of 16 in HSE06 were 0.12 to 2.3 eV where the measured activation energy is under 0.09, so a high one doesn't show that the real capture is slow."], "members": [{"member": "(+1/0)", "note": "0 is never the stable charge. Its own record has further notes. HSE06's is over 2.5."}, {"member": "(0/-1)", "note": "0 is never the stable charge. HSE06's is over 2.5."}, {"member": "(-1/-2)", "note": "-2 is never the stable charge. Its own record has further notes. In B_Be(-2), B has left its site. HSE06's is over 2.5."}]}]}